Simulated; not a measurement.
{"material": "amorphous Si₀.₆P₀.₄O₂.₂ on monolayer WS₂", "family": "amorphous insulators on monolayer channels", "design": {"channel": "WS2", "host": "Si", "guest": "P", "share": 0.4, "nitrogen": 0}, "what": "one cell of amorphous Si₀.₆P₀.₄O₂.₂", "formula": "O77P14Si21", "method": "Quenched from the melt with the learned potential PET-MAD, which also gave the vibrations, and relaxed with its cell in r²SCAN (our DFT code). The gap with vibrations is from one snapshot, so its difference from the gap at rest is noisy. A gap is at Γ. It passes over one filled level for every 20 anions, and up to as many empty ones that are spread over fewer than ten atoms. The optical permittivity is from r²SCAN in VASP.", "check_against_measurements": {"summary": "This method failed its check, against 20 barriers for holes by photoemission on MoS₂ and WS₂ of one or more layers. A change of insulator was 1.31 eV off (root mean square), where 0.5 was allowed and predicting no change gives 1.28. The values were 1.0 eV off, and the worst, one each of TiO₂ and ZnO, 2.5 eV. Three changes of channel on silica were 0.95 eV off, against 0.57. Six conduction edges by internal photoemission were from 0.4 eV too low to 1.4 eV too high. These figures are from before hydrogen was tethered to the anions in the melt. The channel's gap, which the barrier for electrons subtracts, is unchecked, as are the density, the permittivity and the bonds.", "properties": {}}, "caveats": ["By our own rule, a cell is partly crystallised if its cations' strongest Bragg peak is over half a perfect crystal's. Glassy ones have 0.15 to 0.4 of it, and some lie between.", "The hybrid's gaps of these glasses can miss those of real films by about 2 eV either way. Silica's is 9.9 eV against a measured 8.9 (Afanas'ev and Stesmans, 2000)."], "quench_ps": 13.8, "partly_crystallised": false, "density_g_cm3": 2.216, "optical_permittivity_zz": 2.141, "gap_ev": {"r2scan": 5.42, "hse06": 6.53, "dielectric_dependent_pbe0": 9.553, "dielectric_dependent_pbe0_with_vibrations": 9.023}, "cations": {"P": {"anions_around": 4.0, "median_bond_angstrom": 1.565}, "Si": {"anions_around": 4.048, "median_bond_angstrom": 1.616}}, "largest_force_left_ev_angstrom": 0.017, "structure_from_learned_potential": {"lattice_angstrom": [[11.929, 0.0, 0.0], [0.0, 11.929, 0.0], [0.0, 0.0, 11.929]], "sites_fractional": [["O", 0.0872, 0.9509, 0.9623], ["O", 0.93, 0.9401, 0.1219], ["O", 0.5604, 0.0187, 0.086], ["Si", 0.1388, 0.2468, 0.8682], ["O", 0.1488, 0.327, 0.9798], ["Si", 0.895, 0.1723, 0.8979], ["Si", 0.466, 0.6714, 0.9192], ["O", 0.1099, 0.9486, 0.5321], ["O", 0.222, 0.2206, 0.2456], ["O", 0.2633, 0.6679, 0.1633], ["O", 0.8821, 0.5462, 0.5979], ["O", 0.4313, 0.6063, 0.0305], ["O", 0.4145, 0.5204, 0.2257], ["O", 0.4323, 0.9172, 0.2542], ["O", 0.1911, 0.3147, 0.7646], ["Si", 0.3353, 0.9123, 0.3524], ["P", 0.1558, 0.4584, 0.9915], ["O", 0.8733, 0.1671, 0.4375], ["O", 0.1954, 0.1276, 0.8931], ["Si", 0.3415, 0.5662, 0.1216], ["O", 0.2369, 0.8266, 0.3183], ["P", 0.1381, 0.0313, 0.6178], ["P", 0.6793, 0.273, 0.6633], ["Si", 0.0284, 0.8725, 0.0556], ["O", 0.0714, 0.473, 0.6685], ["O", 0.952, 0.3405, 0.5321], ["O", 0.485, 0.002, 0.8879], ["O", 0.2865, 0.5062, 0.6791], ["Si", 0.9288, 0.0733, 0.1447], ["O", 0.8485, 0.3232, 0.3069], ["O", 0.1588, 0.4629, 0.2828], ["O", 0.6857, 0.5494, 0.5397], ["P", 0.3348, 0.3461, 0.4829], ["O", 0.408, 0.6672, 0.3924], ["O", 0.7993, 0.7351, 0.5743], ["O", 0.4399, 0.3624, 0.5557], ["Si", 0.8337, 0.954, 0.7622], ["O", 0.7431, 0.1735, 0.6348], ["P", 0.9826, 0.2189, 0.4927], ["O", 0.6021, 0.3626, 0.9058], ["O", 0.5961, 0.6444, 0.8997], ["P", 0.5908, 0.0337, 0.9582], ["O", 0.0188, 0.3158, 0.1896], ["O", 0.045, 0.1035, 0.2079], ["O", 0.7164, 0.8921, 0.7087], ["Si", 0.1833, 0.4471, 0.7408], ["Si", 0.736, 0.3748, 0.8734], ["P", 0.7699, 0.6118, 0.6074], ["P", 0.9112, 0.3889, 0.2067], ["O", 0.2703, 0.4705, 0.0555], ["O", 0.8044, 0.2704, 0.917], ["O", 0.7405, 0.3654, 0.7364], ["Si", 0.9909, 0.4707, 0.5634], ["O", 0.0623, 0.5133, 0.048], ["Si", 0.4401, 0.0094, 0.1546], ["Si", 0.3916, 0.5901, 0.683], ["O", 0.3518, 0.9697, 0.0581], ["O", 0.9176, 0.1302, 0.0243], ["O", 0.2406, 0.0965, 0.6321], ["O", 0.4115, 0.265, 0.8826], ["O", 0.964, 0.6792, 0.7956], ["O", 0.5082, 0.5319, 0.6476], ["O", 0.364, 0.6938, 0.5955], ["O", 0.063, 0.2322, 0.3921], ["Si", 0.5561, 0.454, 0.5438], ["P", 0.9162, 0.7497, 0.883], ["O", 0.2263, 0.3208, 0.5339], ["O", 0.0435, 0.5307, 0.4521], ["O", 0.7962, 0.7139, 0.924], ["O", 0.0248, 0.1478, 0.5861], ["O", 0.7319, 0.6196, 0.73], ["O", 0.769, 0.499, 0.907], ["O", 0.4151, 0.1309, 0.2084], ["P", 0.069, 0.5348, 0.3228], ["O", 0.9491, 0.5, 0.2706], ["Si", 0.1762, 0.744, 0.2316], ["O", 0.5959, 0.1649, 0.938], ["O", 0.376, 0.2543, 0.3939], ["O", 0.0918, 0.9963, 0.7417], ["O", 0.8971, 0.8759, 0.8532], ["O", 0.6778, 0.202, 0.3527], ["O", 0.0835, 0.6625, 0.2975], ["O", 0.3868, 0.8594, 0.4679], ["Si", 0.4245, 0.5343, 0.3589], ["O", 0.57, 0.2411, 0.7395], ["O", 0.1137, 0.8262, 0.1469], ["Si", 0.1618, 0.0007, 0.86], ["O", 0.2951, 0.0419, 0.3668], ["Si", 0.7215, 0.618, 0.8659], ["O", 0.0065, 0.227, 0.8457], ["O", 0.8324, 0.1222, 0.2314], ["O", 0.2758, 0.9262, 0.8538], ["O", 0.8393, 0.4064, 0.111], ["O", 0.6954, 0.9774, 0.9296], ["Si", 0.3828, 0.9217, 0.9344], ["P", 0.4398, 0.743, 0.4982], ["Si", 0.3274, 0.1615, 0.3081], ["P", 0.7753, 0.8715, 0.5878], ["O", 0.4401, 0.8013, 0.9425], ["P", 0.7966, 0.2013, 0.3305], ["O", 0.8541, 0.0778, 0.8097], ["O", 0.5582, 0.7467, 0.5268], ["O", 0.1752, 0.5029, 0.8681], ["O", 0.5393, 0.489, 0.4121], ["O", 0.7301, 0.9158, 0.4846], ["O", 0.8887, 0.9243, 0.6354], ["P", 0.5315, 0.2591, 0.8663], ["O", 0.6398, 0.345, 0.5643], ["O", 0.9816, 0.7595, 0.9954], ["Si", 0.0902, 0.2204, 0.2579], ["O", 0.3982, 0.6367, 0.8087], ["O", 0.3262, 0.4617, 0.4179]]}, "structure_after_r2scan": {"lattice_angstrom": [[12.529, 0.239, 0.463], [0.239, 11.619, -0.029], [0.463, -0.029, 11.63]], "sites_fractional": [["O", 0.0892, 0.9258, 0.9469], ["O", 0.9478, 0.9359, 0.1331], ["O", 0.5563, 0.9924, 0.0629], ["Si", 0.1226, 0.2506, 0.8803], ["O", 0.1387, 0.331, 0.9941], ["Si", 0.8861, 0.1874, 0.9143], ["Si", 0.4624, 0.6721, 0.9088], ["O", 0.1257, 0.9519, 0.5146], ["O", 0.224, 0.2216, 0.2193], ["O", 0.2805, 0.6561, 0.1649], ["O", 0.8916, 0.5433, 0.616], ["O", 0.4373, 0.5847, 0.0124], ["O", 0.4206, 0.4955, 0.2161], ["O", 0.4196, 0.9072, 0.232], ["O", 0.1845, 0.3143, 0.7741], ["Si", 0.3207, 0.9095, 0.3349], ["P", 0.1622, 0.462, 0.0086], ["O", 0.8908, 0.1743, 0.4707], ["O", 0.1713, 0.1239, 0.9009], ["Si", 0.352, 0.5476, 0.1141], ["O", 0.2257, 0.833, 0.2969], ["P", 0.1487, 0.034, 0.6043], ["P", 0.6473, 0.259, 0.677], ["Si", 0.0288, 0.8546, 0.0494], ["O", 0.0761, 0.4837, 0.6879], ["O", 0.9793, 0.3455, 0.5425], ["O", 0.4933, 0.9837, 0.8629], ["O", 0.2859, 0.5032, 0.6847], ["Si", 0.9434, 0.0725, 0.1527], ["O", 0.8598, 0.3282, 0.3335], ["O", 0.1618, 0.444, 0.297], ["O", 0.7395, 0.597, 0.495], ["P", 0.3161, 0.3444, 0.4759], ["O", 0.4281, 0.6599, 0.3749], ["O", 0.8503, 0.7532, 0.5865], ["O", 0.4141, 0.3285, 0.5515], ["Si", 0.8128, 0.9708, 0.7801], ["O", 0.6907, 0.1426, 0.6581], ["P", 0.0022, 0.2199, 0.5012], ["O", 0.5891, 0.3598, 0.9308], ["O", 0.5893, 0.6746, 0.8829], ["P", 0.5869, 0.0194, 0.9336], ["O", 0.0186, 0.3196, 0.1959], ["O", 0.0621, 0.1053, 0.1837], ["O", 0.7259, 0.8958, 0.7035], ["Si", 0.1824, 0.4511, 0.7516], ["Si", 0.7154, 0.3756, 0.8812], ["P", 0.7972, 0.6321, 0.5918], ["P", 0.9187, 0.4003, 0.2313], ["O", 0.2767, 0.4558, 0.0559], ["O", 0.7955, 0.2897, 0.9395], ["O", 0.7169, 0.3423, 0.7435], ["Si", 0.005, 0.4789, 0.5814], ["O", 0.0831, 0.5305, 0.0807], ["Si", 0.4372, 0.0058, 0.1366], ["Si", 0.3853, 0.5864, 0.6732], ["O", 0.3519, 0.9946, 0.0396], ["O", 0.9047, 0.1329, 0.0391], ["O", 0.2481, 0.0943, 0.6137], ["O", 0.406, 0.2641, 0.936], ["O", 0.9589, 0.6852, 0.7918], ["O", 0.4934, 0.5141, 0.6267], ["O", 0.3573, 0.6864, 0.5802], ["O", 0.0721, 0.2161, 0.3865], ["Si", 0.5189, 0.4099, 0.5359], ["P", 0.9026, 0.7557, 0.8825], ["O", 0.2094, 0.331, 0.5311], ["O", 0.0618, 0.5434, 0.4709], ["O", 0.7848, 0.7184, 0.9169], ["O", 0.0466, 0.1485, 0.5941], ["O", 0.7283, 0.635, 0.7104], ["O", 0.7387, 0.507, 0.8948], ["O", 0.4224, 0.1318, 0.1955], ["P", 0.0802, 0.531, 0.3372], ["O", 0.9623, 0.503, 0.3026], ["Si", 0.1809, 0.734, 0.2196], ["O", 0.5902, 0.154, 0.9262], ["O", 0.3548, 0.2609, 0.3739], ["O", 0.1052, 0.9924, 0.7312], ["O", 0.8853, 0.8867, 0.8605], ["O", 0.7052, 0.1976, 0.3901], ["O", 0.0982, 0.6571, 0.3009], ["O", 0.3673, 0.8532, 0.4492], ["Si", 0.432, 0.5217, 0.3501], ["O", 0.5336, 0.2635, 0.755], ["O", 0.118, 0.7933, 0.1207], ["Si", 0.1616, 0.9948, 0.8516], ["O", 0.2857, 0.0452, 0.3483], ["Si", 0.711, 0.6345, 0.8489], ["O", 0.9959, 0.2441, 0.8637], ["O", 0.8655, 0.1195, 0.2642], ["O", 0.283, 0.937, 0.8383], ["O", 0.851, 0.4329, 0.1412], ["O", 0.6949, 0.9714, 0.8975], ["Si", 0.3796, 0.9267, 0.9189], ["P", 0.4341, 0.7439, 0.4838], ["Si", 0.3206, 0.1639, 0.2862], ["P", 0.8056, 0.8882, 0.5885], ["O", 0.4142, 0.7974, 0.9491], ["P", 0.8188, 0.202, 0.3628], ["O", 0.8449, 0.0988, 0.8233], ["O", 0.5403, 0.7637, 0.5186], ["O", 0.1775, 0.5094, 0.8819], ["O", 0.5331, 0.4556, 0.4043], ["O", 0.774, 0.9231, 0.4763], ["O", 0.8898, 0.9593, 0.6495], ["P", 0.5168, 0.2631, 0.8915], ["O", 0.6204, 0.3314, 0.5709], ["O", 0.9571, 0.7555, 0.9989], ["Si", 0.0978, 0.2203, 0.2452], ["O", 0.4038, 0.6394, 0.7962], ["O", 0.3294, 0.4703, 0.4268]]}, "run_times": ["r²SCAN and HSE06 on the channel in our DFT code, 2 runs (3 to 12 atoms): 22 to 28 s each on 16 vCPUs (AMD EPYC, Intel Xeon).", "melt, quench and vibrations of the glass with PET-MAD, 6 runs (112 atoms): 1,747 to 2,928 s each on 4 vCPUs (AMD EPYC).", "r²SCAN relaxation of the glass in our DFT code, 6 runs (112 atoms): 203 to 771 s each on 16 vCPUs (AMD EPYC, Intel Xeon).", "levels of the glass in our DFT code, once with HSE06 and twice with dielectric-dependent PBE0, 6 runs (112 atoms): 220 to 717 s each on 16 vCPUs (AMD EPYC, Intel Xeon).", "melt and quench of the film with PET-MAD, 16 runs (140 atoms): 918 to 2,385 s each on 4 vCPUs (AMD EPYC, Intel Xeon).", "relaxation of the sheet on the film with PET-MAD and D3, 16 runs (176 atoms): 372 to 1,249 s each on 4 vCPUs (AMD EPYC, Intel Xeon).", "r²SCAN+rVV10 relaxation of the stack in our DFT code, 16 runs (176 atoms): 63 to 156 s each on 16 vCPUs (AMD EPYC)."]}